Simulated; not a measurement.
{"formula": "Zr2CoP2", "space_group": "P6_3/mmc", "property": "Bader charges", "method": {"name": "r²SCAN, with Bader's analysis of the density", "program": "our DFT code", "known_error": "In our tests on over 100 crystals, our DFT code's and VASP's mean charges of an element differed by 0.01 e in the median, and by about 0.3 e at most, in perchlorates, where our DFT code's match a calculation with all the electrons."}, "notes": ["Sites are numbered by element in the order of the structure's list, and are given only where an element's atoms differ by 0.05 e or more.", "A Bader charge is not an oxidation state: in a salt it's usually smaller, and in an alloy it also counts how the atoms share the space.", "Our own script averages the atoms' charges, and gives any maximum of the density on a bond between two like atoms of a non-metal or metalloid to those atoms.", "Electrons between the atoms, as in an electride, count as an atom's unless the density has a maximum there.", "The remaining notes are on the crystal's structure and ground state.", "r²SCAN puts the magnetic metals Cr, Fe and Co too low in energy beside many of their compounds, so one that has been made can seem unstable, most of all where that element is among its competing phases.", "A non-collinear magnetic order, of which none was calculated, may be lower.", "r²SCAN can give a metal moments that are too large, or that the real one lacks, and can choose the wrong order."], "values": {"mean_charges_e": {"Zr": 1.7, "Co": -0.38, "P": -1.51}, "charges_of_unlike_sites_e": {"P1": -1.76, "P2": -1.26}, "mean_basin_volumes_Å3": {"Zr": 13.3, "Co": 12.4, "P": 20.4}}, "structure": {"cell": {"a": 3.83, "c": 12.581}, "sites": [["Zr", "4f", "1/3", "2/3", 0.6135], ["Co", "2b", 0, 0, 0.25], ["P", "2a", 0, 0, 0], ["P", "2c", "1/3", "2/3", 0.25]], "relaxed_in": "r²SCAN", "starting_structure": "a guess, made by putting other elements into another crystal's structure, and relaxing or resizing it with learned potentials"}, "ground_state": {"method": "r²SCAN", "program": "our DFT code", "energy_above_hull_meV_per_atom": 24, "magnetic_order": "antiferromagnetic"}, "run_times": {"this_property": ["Our DFT code, r²SCAN single point with Bader charges (20 atoms, 384 k-points, spin-polarised): 51 s on 16 vCPUs (AMD EPYC)."]}}